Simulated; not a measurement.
{"formula": "PrRhGe", "space_group": "Pnma", "property": "plasma frequency and Fermi velocity", "method": {"name": "r²SCAN", "program": "Our DFT code and BoltzTraP2 26.3.1", "known_error": "In our tests on 28 metals, its plasma frequencies missed the measured ones by 13% in the median and were mostly too high, most of all in the magnets Fe and FeSn, at 1.7 and 2.6 times the measured."}, "notes": ["BoltzTraP2 interpolated the bands from 1001 irreducible k-points. The sums over the Fermi surface are at 300 K, without spin–orbit coupling. The plasma frequency is Drude's, unscreened. All electrons are taken to have one mean free path λ, which isn't calculated. Correlations that make electrons heavier are left out.", "The remaining notes are on the crystal's structure and ground state.", "Pr is calculated as trivalent, with its 4f electrons held in the core, so their moment and levels are left out. Its PAW file is pslibrary's, regenerated with an added f projector that was set by agreement with VASP."], "caution": "The crystal's structure or ground state is in some doubt; see the notes after the results.", "structure": {"cell": {"a": 7.274, "b": 4.522, "c": 7.416}, "sites": [["Pr", "4c", 0.0193, 0.25, 0.1941], ["Rh", "4c", 0.3177, 0.25, 0.9144], ["Ge", "4c", 0.1849, 0.25, 0.5896]], "relaxed_in": "r²SCAN", "starting_structure": "a calculated one from the Materials Project"}, "values": {"plasma_frequency_eV": 3.34, "rms_fermi_velocity_1e5_m_per_s": 3.52, "resistivity_times_mean_free_path_1e-16_ohm_m2": 17.1, "lowest_plasma_frequency_eV": 3.02, "highest_plasma_frequency_eV": 3.66, "resistivity_times_mean_free_path_along_best_axis_1e-16_ohm_m2": 14.3, "resistivity_times_mean_free_path_along_worst_axis_1e-16_ohm_m2": 19.9}, "ground_state": {"method": "r²SCAN", "program": "our DFT code", "energy_above_hull_meV_per_atom": 28, "magnetic_order_without_4f_moments": "none"}, "notes_on_the_results": {"notes": ["The plasma frequency is 3.66 eV along b, 3.30 along a and 3.02 along c, with a root mean square of 3.34. On their own k-mesh, these sums have 0.70 states per eV and atom at the Fermi level.", "The resistivity times λ is 14.3 × 10⁻¹⁶ Ω m² along b, 18.1 along a and 19.9 along c, with a harmonic mean of 17.1.", "The remaining notes are on the crystal's structure and ground state.", "Started from a learned potential's guess instead, DFT relaxes the crystal into another form, with space group Pnma and 20.14 Å³ per atom, which is 12 meV per atom lower.", "Another structure of this formula, one from the Materials Project in space group Pnma too but with its atoms arranged differently, lies 12 meV per atom below the crystal."]}, "run_times": {"this_property": ["Our DFT code, r²SCAN single point with band energies, 7 runs (12 atoms, 180 k-points): from 12 s (bands at 63 k-points) to 60 s (bands at 1,001 k-points) on 16 vCPUs (AMD EPYC), summing to 3.1 min.", "BoltzTraP2, band interpolation and Boltzmann transport, 4 runs (12 atoms): from 3 s (7 bands, 63 irreducible k-points) to 8 s (8 bands, 1,001 irreducible k-points) on 4 vCPUs (AMD EPYC), summing to 20 s.", "Together these used 51 vCPU-minutes."]}}